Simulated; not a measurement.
{"formula": "K5AmTaP4", "space_group": "Cc", "property": "relaxed structure and formation energy", "method": {"name": "r²SCAN+rVV10", "program": "dft", "known_error": "On compounds of Pa to Cm in our tests, with or without rVV10, it missed over 50 measured formation enthalpies by 0.07 to 0.08 eV per atom and 147 volumes by 2.2% on average."}, "notes": ["DFT took every step of the relaxation. No distortion of lower symmetry was looked for, except any that an order of spins or orbitals brings, so the crystal may be unstable against one.", "The values with spin–orbit coupling rest on a further run, with no atom moved and the spins started along c. All the others leave it out. With Pa to Cm we haven't tested the coupling's effect on the formation energy against measurement, and it can differ much between functionals and between programs.", "The hull is built from a list of measured and predicted phases of these elements, in the same method. Most of those were relaxed by a learned potential and then loosely by DFT, which in a few left the potential's cell as it was.", "In our tests the cohesive energies of 22 transition metals missed by 0.4 eV per atom on average, and a compound carries its elements' errors in proportion.", "In our tests the cohesive energies of Th to Cm missed by up to 1 eV per atom.", "The density takes Am's mass number as 243.", "A label such as K1 counts that element's sites, in the structure's order.", "Our list of phases has no other structure of this formula, so none was compared.", "Nearly all the compounds of Am from which the hull is built are copies of like elements' compounds, so a missing competing phase is likelier than usual.", "A partly filled 5f shell has several states in r²SCAN, and a calculation can end in one that is up to 0.1 eV per atom above the lowest, with another gap and another ranking of the magnetic orders. In our tests against measurement, r²SCAN bound trivalent americium too weakly, by about 0.8 eV for each Am atom, and tetravalent by 0.4. So it can make americium divalent where it really isn't.", "The moments on americium are the spins alone, without the orbital moment. In trivalent americium, the usual kind, the orbital moment cancels the spin, so americium may really have no moment.", "Americium has no stable isotope, so this crystal is radioactive.", "Its two gaps alone don't show whether spin–orbit coupling has inverted the bands.", "With spin–orbit coupling a gap in r²SCAN+rVV10 is usually too narrow, unless the bands are inverted, so it needn't be nearer the real one than the gap without.", "r²SCAN+rVV10 can choose the wrong magnetic order, or give one to a crystal that really has none."], "caution": "Some of these results are doubtful; see the notes after them.", "structure": {"cell": {"a": 9.989, "b": 17.496, "c": 7.543, "beta": 94.24}, "sites": [["K", "4a", 0, 0.0283, 0], ["K", "4a", 0.0063, 0.361, 0.3144], ["K", "4a", 0.2294, 0.4284, 0.7629], ["K", "4a", 0.2949, 0.0673, 0.3473], ["K", "4a", 0.296, 0.2649, 0.5012], ["Am", "4a", 0.2003, 0.2344, 0.0137], ["Ta", "4a", 0.0026, 0.1704, 0.6045], ["P", "4a", 0.0249, 0.1734, 0.2892], ["P", "4a", 0.1966, 0.1089, 0.745], ["P", "4a", 0.2964, 0.3911, 0.1706], ["P", "4a", 0.4972, 0.2015, 0.2182]], "relaxed_in": "r²SCAN+rVV10", "before_relaxation": {"source": "a guess, made by putting other elements into another crystal's structure, with its cell estimated from like compounds, by learned potentials and a fit to DFT's volumes", "space_group": "Cc", "cell": {"a": 10.099, "b": 17.613, "c": 7.674, "beta": 93.65}, "sites": [["K", "4a", 0, 0.0298, 0], ["K", "4a", 0.0062, 0.3612, 0.3191], ["K", "4a", 0.2278, 0.4298, 0.7724], ["K", "4a", 0.2926, 0.0684, 0.347], ["K", "4a", 0.2986, 0.2653, 0.4996], ["Am", "4a", 0.1989, 0.235, 0.0091], ["Ta", "4a", 0.0034, 0.1706, 0.6044], ["P", "4a", 0.0237, 0.174, 0.293], ["P", "4a", 0.195, 0.1092, 0.7413], ["P", "4a", 0.2995, 0.3902, 0.1717], ["P", "4a", 0.4987, 0.2021, 0.2167]]}}, "values": {"formation_energy_eV_per_atom": -0.723, "energy_above_hull_meV_per_atom": 28, "cohesive_energy_eV_per_atom": 3.43, "band_gap_eV": 0.4, "gap_is_direct": false, "least_direct_gap_eV": 0.45, "density_g_per_cm3": 3.76, "volume_Å3_per_atom": 29.88, "magnetic_order": "ferromagnetic", "kind_of_order_is_decided_in_this_method": false, "net_moment_μB_per_formula_unit": 7.0, "formation_energy_with_spin_orbit_eV_per_atom": -0.711, "band_gap_with_spin_orbit_eV": 0.13, "dimensions_of_bonding": 3, "is_polar": true, "nearest_neighbours_Å": {"Ta–P": 2.39, "Am–P": 2.99, "K–P": 3.14}, "neighbours": {"K1": "5 P at 3.18 to 3.53 Å and 3 K (1 at 3.55, 1 at 3.58 and 1 at 3.65 Å) [1 more P at 3.89 Å]", "K2": "4 P at 3.14 to 3.29 Å, 2 K at 3.55 and 3.76 Å and 2 Am at 3.80 and 3.88 Å", "K3 and K4": "4 P at 3.17 to 3.44 Å [KP₄, with angles of 73 to 143°]", "K5": "6 P at 3.22 to 3.56 Å, 1 Ta at 3.50 Å and 3 K (1 at 3.55, 1 at 3.57 and 1 at 3.65 Å)", "Am": "5 P at 2.99 to 3.29 Å, 2 Ta at 3.47 and 3.71 Å and 6 K at 3.77 to 4.03 Å", "Ta": "4 P (1 at 2.39, 1 at 2.40 and 2 at 2.41 Å) and 1 Am at 3.47 Å [TaP₄ tetrahedron]", "P1, P2 and P3": "1 Ta at 2.39 to 2.41 Å, 1 Am at 2.99 to 3.11 Å and 6 K at 3.14 to 3.53 Å", "P4": "1 Ta at 2.40 Å, 2 Am at 3.11 and 3.29 Å and 5 K at 3.23 to 3.56 Å"}, "lowest_mixture_of_other_formulas": [{"formula": "K7TaP4", "space_group": "Pmn2_1", "share_of_atoms": 0.779, "formation_energy_eV_per_atom": -0.597, "structure_is_by_analogy": true}, {"formula": "Am4P3", "space_group": "I-43d", "share_of_atoms": 0.091, "formation_energy_eV_per_atom": -1.378, "structure_is_by_analogy": true}, {"formula": "AmP", "space_group": "Fm-3m", "share_of_atoms": 0.078, "formation_energy_eV_per_atom": -1.361}, {"formula": "TaP", "space_group": "I4_1md", "share_of_atoms": 0.052, "formation_energy_eV_per_atom": -1.046, "structure_is_from": "the Materials Project"}], "energy_above_that_mixture_meV_per_atom": 28}, "notes_on_the_results": {"notes": ["Through its 5 P, Am shares edges with 2 Ta, and corners with 2 Am (Am–P–Am 142°) and 1 Ta. Through its 4 P, Ta shares edges with 2 Am, and a corner with 1 Am. That count leaves out K.", "The formation energy is relative to bcc K, double hcp Am (antiferromagnetic in r²SCAN+rVV10, unlike the real metal), bcc Ta and black P (measured enthalpies usually start from red P or else from white P, which lies higher).", "The relaxed crystal is itself among the listed phases, one built by analogy with a form of K₅BaTaP₄.", "The magnetic order is undecided, since the lowest states are too close to rank with confidence.", "The band gap is indirect, from the zone-boundary point k = (0, 0, 0.5) to the zone-boundary point k = (0, 1, 0). Both edges of the gap belong to the majority spin. The least direct gap within one spin lies at the zone-boundary point k = (0.5, 0.5, −0.5). Here k is in the reciprocal axes of the conventional cell.", "In r²SCAN+rVV10, a gap as narrow as this crystal's is often half the real one, or less."]}, "run_times": {"relaxation_and_ground_state": ["r²SCAN+rVV10 single point, 16 runs (spin-polarised): from 43 s to 4.8 min (both of those: 44 atoms, 12 k-points, light settings) on 16 vCPUs, summing to 34 min.", "r²SCAN+rVV10 relaxation (22 atoms, 36 k-points, spin-polarised, 6 steps): 6.6 min on 16 vCPUs (Intel Xeon).", "r²SCAN+rVV10 single point with band energies, 3 runs (22 atoms, spin-polarised): from 82 s (24 k-points, bands at 15 k-points) to 7.0 min (72 k-points, bands at 85 k-points) on 16 vCPUs, summing to 12 min.", "r²SCAN+rVV10+SOC single point with band energies, 2 runs (22 atoms, 24 k-points): 7.7 min (bands at 15 k-points) and 2.0 h (with a search for the band edges over many further k-points) on 16 vCPUs (Intel Xeon).", "Together these used 48 vCPU-hours."]}}